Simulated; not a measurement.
{"material": "amorphous Sn₆₃Ga₂₇W₁₀ oxide", "nominal_atomic_percent": {"Ga": 9.11, "O": 66.27, "Sn": 21.25, "W": 3.37}, "how_its_cells_were_made": "The learned potential PET-MAD-S 1.6 cooled 6 melts of about 101 atoms (starting temperature 3400 to 3800 K) at 74 to 84 K/ps, with its pressure corrected to DFT's, to 45% of their starting temperature, and then to 300 K in a few ps. VASP, in r²SCAN+rVV10 without spin, then relaxed each glass's atoms and volume at 0 K. Springs kept the hot anions from pairing. So fast a quench leaves more disorder than a real glass has, and the composition may really crystallise or unmix.", "cell": "Number 6 of 6. One cell's values scatter about the glass's.", "atoms_in_the_cell": {"Ga": 10, "O": 68, "Sn": 22, "W": 3}, "structure": {"method": "A learned potential's quench, last relaxed in r²SCAN+rVV10 by our DFT code.", "cubic_cell_side_angstrom": 10.889, "positions_angstrom": {"Ga": [[7.93, 3.59, 6.43], [4.05, 5.51, 1.89], [2.67, 0.32, 8.22], [1.4, 0.25, 3.7], [8.11, 5.76, 4.44], [2.88, 5.02, 10.01], [6.09, 4.92, 9.05], [10.06, 4.75, 2.32], [5.17, 5.01, 4.82], [4.06, 0.19, 10.83]], "O": [[0.56, 1.51, 0.86], [9.54, 10.63, 0.89], [1.36, 5.92, 9.73], [7.53, 2.79, 1.2], [0.98, 5.56, 4.84], [5.15, 3.95, 1.78], [4.53, 5.81, 9.67], [3.76, 1.82, 0.79], [9.81, 3.91, 0.67], [2.78, 4.41, 0.85], [0.34, 3.39, 9.29], [7.98, 9.52, 8.85], [0.74, 8.62, 9.76], [8.27, 5.6, 2.53], [1.86, 7.98, 3.74], [6.97, 4.09, 4.63], [4.56, 0.14, 8.91], [6.28, 3.72, 7.51], [3.76, 1.69, 7.25], [9.73, 10.73, 6.74], [9.61, 7.07, 4.7], [3.13, 7.03, 1.01], [8.94, 2.81, 7.79], [5.79, 1.41, 2.57], [5.88, 0.88, 10.86], [9.33, 7.1, 10.78], [9.64, 4.12, 4.03], [2.46, 1.95, 3.43], [4.76, 3.19, 4.69], [8.02, 1.87, 5.47], [5.61, 6.54, 1.36], [2.09, 9.78, 7.34], [8.81, 1.13, 2.83], [8.85, 1.93, 10.06], [3.79, 5.71, 3.71], [0.79, 3.7, 2.58], [3.82, 8.14, 5.81], [9.6, 5.7, 8.56], [1.13, 7.34, 6.71], [2.31, 0.2, 10.06], [10.56, 10.73, 9.16], [2.88, 3.81, 8.6], [6.05, 9.21, 6.37], [2.13, 3.2, 5.86], [7.56, 4.99, 10.23], [5.46, 3.26, 9.95], [2.1, 10.6, 2.03], [4.09, 9.32, 0.44], [7.9, 10.17, 4.12], [4.92, 8.31, 8.64], [0.14, 4.19, 6.8], [4.59, 9.04, 3.14], [2.78, 10.81, 4.97], [6.92, 0.85, 7.94], [0.78, 8.65, 1.37], [6.79, 6.45, 8.01], [8.6, 5.28, 6.19], [10.71, 9.97, 3.84], [9.62, 7.98, 7.46], [1.2, 1.47, 7.68], [0.1, 6.32, 2.0], [0.2, 1.53, 4.62], [4.14, 5.67, 6.34], [8.94, 8.31, 2.3], [6.9, 7.73, 10.43], [6.36, 6.53, 4.99], [5.29, 0.73, 5.18], [6.85, 9.87, 1.53]], "Sn": [[2.56, 6.68, 5.23], [9.28, 3.96, 9.52], [3.45, 1.83, 5.22], [4.59, 9.76, 4.93], [10.37, 6.2, 6.52], [6.13, 9.88, 8.28], [8.95, 0.75, 8.39], [10.76, 7.93, 3.28], [9.41, 0.45, 4.87], [5.39, 2.08, 8.35], [9.44, 1.91, 1.07], [2.13, 2.62, 1.57], [8.39, 7.41, 8.96], [0.33, 9.15, 7.82], [7.59, 6.43, 0.91], [6.48, 2.14, 4.23], [0.63, 10.39, 0.1], [2.92, 8.75, 2.11], [0.6, 3.57, 4.58], [0.47, 7.05, 0.12], [4.86, 7.61, 10.6], [5.44, 7.23, 6.73]], "W": [[1.35, 3.23, 7.81], [8.34, 10.03, 2.31], [5.8, 2.43, 1.0]]}}, "density": {"method": "The volume that VASP's r²SCAN+rVV10 gave after the learned potential's quench.", "known_error": "It was 4% from the measured density (root mean square) in 45 oxide glasses and dense films.", "g_per_cm3": 6.36}, "thermal_conductivity": {"method": "Calculated by the harmonic theory of Allen and Feldman, in r²SCAN+rVV10 without spin, by our plane-wave PAW DFT code. That relaxed the cell's atoms again at its volume, to 0.003 eV/Å, and found its force constants by perturbation theory, at 500 eV and Γ. They were interpolated to 4×4×4 wavevectors, with the long-ranged forces of the Born charges. A mode's diffusivity sums its couplings to the others by the heat flux, and we gave that sum's delta function a Gaussian's standard deviation of 1.1 meV, which is four spacings of the lower half of the modes. The modes have Bose–Einstein statistics, and the structure is frozen at every temperature. Anharmonicity, the long free paths of sound waves, any electrons' heat and a film's interfaces are left out.", "known_error": "It usually reads low, and it failed its check on films. For about 55 bulk oxide glasses at room temperature, it gave a median 0.8 of the measured value, and 0.65 to 1.1 for eight in ten. About a quarter of those were measured as diffusivities, which we multiplied by our own heat capacities. For 19 oxide and nitride films the median was 0.8 too, but that range was 0.5 to 1.6, and it predicted the changes between one laboratory's films no better than assuming none. In–Zn and In–Ga–Zn oxides read 0.45 to 0.75, and no oxide of Hf or Zr could be checked. Other temperatures are nearly unchecked, and the cold values can be much lower still, as Si₃N₄'s was at 100 K.", "at_300_k_w_per_m_k": 0.769, "along_x_y_and_z_at_300_k_w_per_m_k": [0.761, 0.819, 0.728], "by_temperature_w_per_m_k": {"100 K": 0.406, "150 K": 0.55, "200 K": 0.65, "250 K": 0.72, "300 K": 0.769, "400 K": 0.831, "500 K": 0.865, "600 K": 0.885}}, "dielectric_response": {"method": "Perturbation theory in r²SCAN+rVV10 by our DFT code, on a shifted 2×2×2 mesh, with the ions' part from the harmonic modes at Γ. One soft mode can dominate that part in a cell.", "known_error": "These weren't themselves checked against measurements. In 356 oxide cells both constants were a median 2% above those of a method in VASP, whose static constant erred by about 25% against measured oxides. That one was 1.6 to 1.8 times too high for five of nine films with much La or Zr, and only 0.4 to 0.6 of the four highest measured constants, those of Nb₂O₅, SrTa₂O₆, LaLuO₃ and a bismuth borate.", "electronic_dielectric_constant": 4.15, "static_dielectric_constant": 13.6, "mean_born_charges_e": {"Ga": 3.17, "O": -2.04, "Sn": 4.14, "W": 5.25}}, "run_times": ["r²SCAN+rVV10 relaxation, perturbation theory with a field and Allen–Feldman sums in our DFT code (103 atoms): 643 s on 16 vCPUs (AMD EPYC)."]}